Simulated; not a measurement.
{"formula": "Co", "space_group": "P6_3/mmc", "property": "surface energy and work function", "of": {"face": "(1 0 -1 0)", "termination": "Co, with Co at 0.71 Å beneath it as cut"}, "method": {"name": "r²SCAN on a slab", "program": "dft", "known_error": "In our r²SCAN tests on four faces of Fe and Ni, work functions were 0.25 to 1.0 eV too low, and Fe's mean surface energy matched measurement; other magnets' are untested."}, "notes": ["The slab was started in the crystal's magnetic order, and no other was tried at the face.", "The surface stress is rough: in our test on one face of a metal, it went from 0.8 to 1.9 N/m with the mesh and the thickness.", "The moments are sizes, for each element's outermost atoms, however deep those lie. Each is within a sphere whose radius is about 0.4 of its atom's shortest bond, so a change in that bond at the face changes the value by that alone.", "The cut breaks 60.4 Co–Co (2.46 to 2.47 Å) bonds per nm², for the two new faces together.", "The slab is bare and stoichiometric. A learned potential (PET-OMat) chose its cut and starting positions, from which r²SCAN relaxed it. A reconstruction may have been missed, and no other thickness was tried.", "The remaining notes are on the crystal's structure and ground state.", "A real form can lie above another if it is made at high pressure or temperature. DFT can also misrank two forms, as r²SCAN puts rutile above anatase, and hcp Co above bcc.", "r²SCAN can give a metal moments that are too large, or that the real one lacks, and can choose the wrong order."], "structure": {"cell": {"a": 2.471, "c": 4.018}, "sites": [["Co", "2c", "1/3", "2/3", 0.25]], "relaxed_in": "r²SCAN", "starting_structure": "a measured one from the Crystallography Open Database", "slab": {"atoms": 14, "thickness_A": 15.0, "surface_cell": {"a": 2.47, "b": 4.02, "gamma": 90.0}}}, "values": {"surface_energy_J_per_m2": 2.37, "work_function_eV": 4.75, "tensile_surface_stress_averaged_over_directions_N_per_m": 1.9, "outer_atoms_move_out_from_slab_middle_A": {"Co": -0.08}, "moment_within_spheres_of_topmost_atoms_μB": {"Co": 2.05}, "their_moment_within_spheres_in_the_crystal_μB": {"Co": 1.89}}, "measured": ["The measured work function is 5 ± 0.1 eV, at room temperature, by photoelectric yield, on a polycrystalline film (Eastman, Physical Review B, 1970).", "The measured work function is 5.1 ± 0.1 eV, on the (0001) face, at room temperature, by photoemission, on a single crystal (Greuter et al., Physical Review B, 1983).", "A measured value depends on the face, and on how clean and flat the surface was.", "Measured on Co (β (HCP), P63/mmc): mean surface energy 2.1 J/m².", "Measured on Co (hcp, P63/mmc): work function 5 eV.", "Measured on Co (P63/mmc): work function 5 eV (approximate mid-value of reported values).", "Measured on Co (P63/mmc): work function 4.97 eV (photoelectric)."], "ground_state": {"method": "r²SCAN", "program": "dft", "energy_above_hull_meV_per_atom": 34, "magnetic_order": "ferromagnetic"}, "notes_on_the_results": {"notes": ["The remaining notes are on the crystal's structure and ground state.", "The crystal lies 34 meV per atom above another structure of this formula, one from the Materials Project in space group Im-3m."]}, "run_times": {"this_property": ["The learned potential PET-OMat, screening and relaxations of candidate slabs, 3 runs (at most 96 atoms): from 19 s (1 face) to 44 s (12 faces) on 16 vCPUs, summing to 84 s.", "r²SCAN relaxation in a fixed cell, 3 runs (spin-polarised, cell with vacuum): from 50 s (8 atoms, 225 k-points, 5 steps) to 5.1 min (14 atoms, 135 k-points, 4 steps) on 16 vCPUs, summing to 11 min.", "r²SCAN single point, 4 runs (spin-polarised): from 44 s (2 atoms, 8,228 k-points) to 3.3 min (2 atoms, 9,548 k-points) on 4 vCPUs (Intel Xeon), summing to 8.6 min.", "r²SCAN single point, 2 runs (14 atoms, spin-polarised, cell with vacuum): 1.7 min (308 k-points) and 1.8 min (264 k-points) on 16 vCPUs (AMD EPYC).", "Together these used 4.8 vCPU-hours.", "These runs were for 3 cuts of its faces together."]}}